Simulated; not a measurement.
{"property": "capture of carriers at a defect's level", "host": "SiGe, ordered as zinc blende (the real alloy is random)", "formula": "SiGe", "space_group": "F-43m", "defect": "B on a site of Si next to a vacancy of Ge", "symbol": "B_Si–v_Ge", "level": "(0/-1)", "series": ["Capture at the levels of B_Si–v_Ge in SiGe, ordered as zinc blende (the real alloy is random)", "Capture at the (0/-1) level of B_Si in SiGe, ordered as zinc blende (the real alloy is random), alone and with a neighbouring defect", "Capture at the (0/-1) level of v_Ge in SiGe, ordered as zinc blende (the real alloy is random), alone and with a neighbouring defect"], "method": "Every value is calculated by DFT, and not measured, in our plane-wave PAW DFT code. Each is under its method's name: the screened hybrid HSE06; DD-r²SCAN, which is r²SCAN with a share of 1/ε∞ = 0.081 of unscreened exact exchange; the middle-range hybrid HISS; or plain r²SCAN, whose gap is too narrow. The cell has 216 sites, on r²SCAN's lattice, with a shifted 2×2×2 k-mesh and smooth cutoffs centred on 360 eV (HSE06 and HISS) and 390 eV (DD-r²SCAN and r²SCAN). The defect's runs and the band edges take large frozen cores for Ge. Each charge's start came from a search of many sites, shapes and spins in r²SCAN and HSE06, on an earlier build. HSE06 relaxed those starts. To find two states that a downhill path joins, one charge's structure is then given the other charge and relaxed. Each method relaxed both states at those spins, and followed each along the line through the minima, with closed shells kept unpolarised. Lower electronic states were searched for at both minima's structures, and not at the other points. The points take a looser SCF tolerance than the default, which moved a test's energy by under 0.2 meV. Where the carrier leaves its orbital on the defect, the difference of the two curves is extended as a straight line. Levels have Kumagai and Oba's correction (Phys. Rev. B 89, 195205), and count from that method's own band edges. Cross-sections follow Alkauskas, Yan and Van de Walle (Phys. Rev. B 90, 075202), on each method's anharmonic curves. All take HSE06's electron–phonon coupling with the bands within 26 meV of the edge, uncorrected for the cell's charge, and a point charge's Sommerfeld factor at HSE06's harmonic mean mass. That analysis is by our own code. There is no spin–orbit coupling, dispersion term, vibrational entropy or narrowing of the gap by vibrations.", "lab_check": {"result": "This kind missed most of the marks that were set before it was compared with measurements. Only its levels passed. The figures are HSE06's, mostly for Si, Ge and GaN, and no gate oxide or silicon nitride was checked.", "levels": "Passed in HSE06 and DD-r²SCAN, and missed in the other two. 55 of 57 were found, and missed by 0.13 eV on average (10% of the gap), and by up to 0.67. DD-r²SCAN's missed by 0.13, HISS's by 0.18 and r²SCAN's by 0.28. Differences within a host missed by 0.14 eV, which is 90% of their mean size, though those over 0.2 eV had the right sign in 93% of pairs. The only three in oxides (Ga₂O₃ and ZnO) were all about 0.4 eV too shallow (34 to 71% of their depth). HSE06's gaps of GaN and AlN are 8% too narrow, and the other hybrids' 5 to 16% too wide. Oxides' gaps may be further off.", "relaxation_energies": "Missed. 20 were too large by 0.17 eV on average (53% of the measured mean), as an offset and not a factor, and the other hybrids' were larger still. In GaN about 0.07 eV of that comes from how the measured ones are defined. Changes within a host were good to 28%, and those over 0.1 eV had the right sign in 96% of pairs. Ten phonon energies were 37% too low, largely as they leave out the ions beyond the cell.", "light": "Missed. All 16 energies were too low, by 0.45 eV on average (17%; DD-r²SCAN's missed by 12% and HISS's by 11%) and by up to 1.3 in ZnO, though changes over 0.2 eV within a host all had the right sign. Ten widths in GaN were within 11% on average, but their order was unreliable.", "cross_sections": "Missed badly. 30 of 44 got a value. The 16 that release under three times their relaxation energy were off by a median factor of 10, and by up to 10⁵. The other 14 were off by a median factor of about 6,000, and by up to 10¹⁰ or more, nearly all too low, as were all 7 at attractive centres.", "barriers": "Missed. The cross-sections' own had a value for only 11, which missed by 0.02 eV on average, or as much as their size. Of the 16 classical barriers on the curves, 8 were under 0.1 eV, and the rest were 0.12 to 2.3 eV. So a high barrier or a small cross-section here doesn't show that the real capture is slow."}, "known_error": "A random sample, of 69 levels of 25 defects, was repeated in HSE06 in a cell about twice as large, at one k-point. In gaps over 2 eV the levels moved by 0.3% of the gap on average, the relaxation energies by 1.5% of their mean and the barriers by 5% of theirs. In narrower gaps those were 1.3%, 7% and 27%, the last mostly in a few cases. Cross-sections typically moved under twofold, but at worst by over 10⁵ (in Ge). By the later, fuller set of those repeats, about one in nine distances between the minima, and one in seven Huang–Rhys factors, moved by 10% or more. Searching 26 crossings in all coordinates changed their barriers by about 20% of their mean, and lowered 5 by over 0.1 eV. In a small cell, VASP's HSE06 repeated 172 sums of the two relaxation energies to 0.3% of their mean in the wider gaps, and to 0.5% in the narrower. In one more it ended in another electronic state, and was 55% higher. A barrier that rests on an extended curve is rough. Searching 61 defects again, with three times the random moves, found a lower state at 7 of their 183 stable charges (4%).", "definitions": "Q is the mass-weighted distance along the straight line from the higher charge's minimum (x = 0) to the lower's (x = 1). A charge's relaxation energy is its energy at the other's structure above its own minimum. Its phonon energy is from the cell's curvature along Q about that minimum, and its Huang–Rhys factor counts the phonons in its relaxation. A barrier on the curves is the least classical energy at which the two states meet, with the carrier at its band's edge. Tunnelling or a crossing off the line can make a real activation energy far lower, and a repulsive centre's field adds to it. Marcus's is (released − λ)²/4λ, for the mean relaxation energy λ, where the two are within twofold. A capture is inverted if it releases more than the final charge's relaxation energy. Light's energies are vertical ones, between the level and that band's edge. They're given where they lie in the gap and both charges keep the carrier on the defect, and don't show that it glows. A width is at half height, for a Gaussian. It takes one vibration along the line for all those in the cell, and so is narrower than they would give wherever soft and stiff ones both take part. A cross-section is for direct capture by many phonons alone, into one final structure, and is the coefficient over √(3kT/m), with the density-of-states mass. It leaves out capture through excited or hydrogen-like states, other vibrations, Auger capture and light, so a real one can be far larger. The carrier is taken to be in its band, though many oxides trap holes by themselves. A host's atom between the sites, with an empty site beside it, has sometimes just swung aside by about 1 Å, with its bonds whole. A small v is a vacancy.", "notes_with_values_in_HSE06_unless_they_name_another_method": ["Some of these results are doubtful; see the notes after them."], "band_gap_eV": {"HSE06": 1.09, "DD-r²SCAN": 1.1, "HISS": 1.35, "r²SCAN": 0.77}, "level_above_valence_band_eV": {"HSE06": 0.44, "DD-r²SCAN": 0.48, "HISS": 0.79, "r²SCAN": 0.27}, "distance_between_the_minima_u½Å": {"HSE06": 5.41, "DD-r²SCAN": 5.33, "HISS": 5.43, "r²SCAN": 5.21}, "longest_move_of_an_atom_Å": {"HSE06": 0.51, "DD-r²SCAN": 0.53, "HISS": 0.5, "r²SCAN": 0.53}, "states": [{"charge": 0, "net_spin_μB": 1, "structure_in_HSE06": "One B lies 0.56 Å from a 4-fold site of Si, with 3 Ge at 2.08 to 2.09 Å. A 4-fold site of Ge is empty, 2.96 Å from the B.", "relaxation_is_a_rough_one_from_an_extended_curve_in": "r²SCAN", "relaxation_energy_eV": {"HSE06": 0.22, "DD-r²SCAN": 0.25, "HISS": 0.41, "r²SCAN": 0.18}, "phonon_energy_meV": {"HSE06": 13, "DD-r²SCAN": 13, "HISS": 15, "r²SCAN": 12}, "Huang_Rhys_factor": {"HSE06": 17.0, "DD-r²SCAN": 19.0, "HISS": 27.0, "r²SCAN": 15.0}}, {"charge": -1, "net_spin_μB": 0, "structure_in_HSE06": "One B lies 0.57 Å from a 4-fold site of Si, with 3 Ge at 2.08 Å. A 4-fold site of Ge is empty, 2.97 Å from the B.", "relaxation_energy_eV": {"HSE06": 0.31, "DD-r²SCAN": 0.31, "HISS": 0.31, "r²SCAN": 0.26}, "phonon_energy_meV": {"HSE06": 15, "DD-r²SCAN": 14, "HISS": 14, "r²SCAN": 14}, "Huang_Rhys_factor": {"HSE06": 21.0, "DD-r²SCAN": 22.0, "HISS": 22.0, "r²SCAN": 18.0}}], "electron_capture": {"reaction": "B_Si–v_Ge(0) + e⁻ → B_Si–v_Ge(-1)", "centre": "neutral", "energy_released_eV": {"HSE06": 0.66, "DD-r²SCAN": 0.62, "HISS": 0.56, "r²SCAN": 0.5}, "barrier_rests_on_an_extended_curve_in": "DD-r²SCAN and r²SCAN", "barrier_on_the_curves_eV": {"HSE06": "not found, as too few points count", "DD-r²SCAN": 2.21, "HISS": 1.35, "r²SCAN": 1.48}, "Marcus's_barrier_eV": {"HSE06": 0.14, "DD-r²SCAN": 0.1, "HISS": 0.03, "r²SCAN": 0.09}, "emitted_light_eV": {"HSE06": 0.34, "DD-r²SCAN": 0.31, "HISS": 0.25, "r²SCAN": 0.25}, "its_width_at_0_K_eV": {"HSE06": 0.06, "DD-r²SCAN": 0.06, "HISS": 0.07, "r²SCAN": 0.05}, "absorbed_light_that_frees_the_carrier_eV": {"HSE06": 0.88, "DD-r²SCAN": 0.87, "HISS": 0.97}, "direct_multiphonon_cross_section_at_300_K_cm²": {"DD-r²SCAN": "under 1e-24", "HISS": 7e-23, "r²SCAN": "under 1e-24"}, "in_HSE06": {"coupling_eV_per_u½Å": 0.0057, "coupling_taken_at": "B_Si–v_Ge(-1)", "Sommerfeld_factor_at_300_K": 1.0}}, "hole_capture": {"reaction": "B_Si–v_Ge(-1) + h⁺ → B_Si–v_Ge(0)", "centre": "attractive", "energy_released_eV": {"HSE06": 0.44, "DD-r²SCAN": 0.48, "HISS": 0.79, "r²SCAN": 0.27}, "barrier_rests_on_an_extended_curve_in": "HSE06, DD-r²SCAN and r²SCAN", "barrier_on_the_curves_eV": {"HSE06": "0.3 to 1.1, by where the extension begins", "DD-r²SCAN": "0.2 to 0.9, by where the extension begins", "HISS": "not found, as the level stops moving", "r²SCAN": 0.05}, "Marcus's_barrier_eV": {"HSE06": 0.03, "DD-r²SCAN": 0.03, "HISS": 0.13, "r²SCAN": 0.0}, "emitted_light_eV": {"HSE06": 0.22, "DD-r²SCAN": 0.23, "HISS": 0.39}, "its_width_at_0_K_eV": {"HSE06": 0.05, "DD-r²SCAN": 0.05, "HISS": 0.08}, "absorbed_light_that_frees_the_carrier_eV": {"HSE06": 0.75, "DD-r²SCAN": 0.79, "HISS": 1.1, "r²SCAN": 0.53}, "doubts_on_the_cross_section": "An attractive centre often captures much faster through its hydrogen-like states. A value over 9.2e-14 cm² passes what s-wave scattering allows at 300 K, so it only shows that the capture is very fast.", "direct_multiphonon_cross_section_at_300_K_cm²": {"r²SCAN": 1.1e-13}, "in_HSE06": {"coupling_eV_per_u½Å": 0.013, "coupling_taken_at": "B_Si–v_Ge(0)", "Sommerfeld_factor_at_300_K": 5.4}}, "agreement_between_methods": {"the_level_lies": {"in the gap's lower half": "HSE06, DD-r²SCAN and r²SCAN", "in the gap's upper half": "HISS"}, "the_electron's_capture_is": {"inverted": "HSE06, DD-r²SCAN, HISS and r²SCAN"}, "the_hole's_capture_is": {"inverted": "HSE06, DD-r²SCAN, HISS and r²SCAN"}, "range_of_λ_among_the_hybrids_as_percent_of_its_mean": 31}, "atoms_in_HSE06": {"orbital_that_takes_the_carrier": "By Löwdin's projections at x = 0.4 and one k-point, which can make like atoms differ, it has 40% on Si3 (mostly p) and 8% on Si1 (mostly p), and 15% on the half of the atoms that is furthest from the defect.", "bonds_and_near_distances_that_change_most_Å_from_0_to_-1": ["Si2–Si3 3.655 → 2.763", "Si2–B1 4.193 → 3.972", "Si2–Ge5 2.430 → 2.628", "Si1–Si2 2.937 → 2.763", "Ge7–Si3 2.397 → 2.520", "Ge4–Si2 2.549 → 2.628", "Si4–Ge5 2.425 → 2.482", "Si5–Ge7 2.411 → 2.467", "Ge6–Si2 2.424 → 2.476"], "shortest_distances_between_a_vacancy's_neighbours_Å": ["Si–Si 2.94 → 2.76 (3.92 in the perfect crystal)", "Si–Si 3.66 → 2.76 (3.92 in the perfect crystal)", "Si–Si 3.65 → 3.57 (3.92 in the perfect crystal)", "Si–B 4.19 → 3.97 (3.92 in the perfect crystal)", "Si–B 4.19 → 4.24 (3.92 in the perfect crystal)", "Si–B 4.40 → 4.24 (3.92 in the perfect crystal)"], "columns": "atom | place at x = 0, in Å from the defect's middle | move to x = 1, in Å | moments at x = 0 and 1, in μB", "nearest_atoms": ["B1 | -0.86 -0.86 0.86 | 0.00 0.00 0.01 | 0.00 0.00", "Si1 | -0.17 2.22 -1.91 | -0.08 0.06 -0.02 | 0.04 0.00", "Si2 | 1.91 2.22 0.17 | -0.05 -0.37 -0.35 | 0.04 0.00", "Ge1 | -1.82 -1.84 -0.70 | -0.01 0.01 0.01 | 0.00 0.00", "Ge2 | 0.70 -1.84 1.82 | 0.01 0.01 0.00 | 0.00 0.00", "Ge3 | -1.83 0.71 1.83 | -0.01 0.00 0.00 | 0.00 0.00", "Si3 | 2.24 -0.50 -2.24 | 0.04 0.26 0.32 | 0.45 0.00", "Ge4 | 3.42 0.88 1.72 | 0.01 -0.01 -0.04 | 0.01 0.00", "Ge5 | 0.82 3.60 1.85 | 0.05 -0.17 -0.17 | 0.02 0.00", "Ge6 | 3.57 3.62 -0.90 | -0.05 -0.10 -0.04 | 0.00 0.00", "Ge7 | 0.87 -1.92 -3.60 | 0.05 0.17 0.17 | 0.04 0.00", "Si4 | 2.22 4.98 3.26 | -0.04 -0.09 -0.08 | 0.01 0.00", "Si5 | 2.25 -3.31 -5.01 | -0.01 0.10 0.10 | 0.03 0.00"]}, "curves_in_HSE06": {"columns": "x | Q in u½Å | the cell's energy in eV above its own minimum, of B_Si–v_Ge(0) | of B_Si–v_Ge(-1). Brackets mark a point that the curve leaves out, as one charge's electrons are changing their state there or before it, and a dash one that wasn't obtained.", "points": ["-1.76 | -9.52 | 2.597 | (3.214)", "-1.32 | -7.12 | 1.405 | 1.934", "-0.90 | -4.85 | 0.618 | 1.077", "-0.54 | -2.94 | 0.210 | 0.622", "0.00 | 0.00 | 0.000 | 0.312", "0.20 | 1.08 | 0.020 | 0.238", "0.40 | 2.17 | 0.069 | 0.158", "0.60 | 3.25 | 0.124 | 0.084", "0.80 | 4.33 | 0.172 | 0.026", "1.00 | 5.41 | 0.220 | 0.000", "1.49 | 8.08 | (0.660) | 0.359", "1.60 | 8.68 | (0.936) | 0.628", "1.81 | 9.77 | (1.790) | 1.476", "1.97 | 10.66 | (3.011) | 2.695"]}, "host_crystal": {"primitive_cell_Å": ["2.7734 -2.7734 0.0000", "-2.7734 0.0000 -2.7734", "2.7734 2.7734 0.0000"], "supercell_matrix": [[3, 6, 3], [3, 0, 3], [3, 0, -3]], "nearest_image_Å": 16.6, "means_over_directions_in_HSE06": {"optical_permittivity": 12.37, "static_permittivity": 12.4}, "masses_of_one_band_and_valley_in_HSE06": {"electron": {"density_of_states": 0.33, "harmonic_mean": 0.26}, "hole": {"density_of_states": 0.46, "harmonic_mean": 0.16}}}, "notes_on_the_results": {"notes_with_values_in_HSE06_unless_they_name_another_method": ["The search for starts, in HSE06 or r²SCAN, met a state well under its own lowest B_Si–v_Ge(0), at this charge or another, in which the host had rearranged further or another defect had formed. That state wasn't taken as a start.", "The search for starts, in HSE06 or r²SCAN, met a state well under its own lowest B_Si–v_Ge(-1), at this charge or another, in which the host had rearranged further or another defect had formed. That state wasn't taken as a start.", "In the search for starts B_Si–v_Ge(-1) had another spin within 0.1 eV, so its spin is undecided.", "At the other charge's structure B_Si–v_Ge(-1) has a lower electronic state than the one whose values are given: by 0.12 eV in DD-r²SCAN (net spin 2 μB).", "In HISS the level stops moving along the line before it reaches the valence band. An excited state, which an extended curve may follow, or other motions could still take it there, so this doesn't show that holes are captured slowly.", "In HISS the carrier moves to other atoms on the way to the valence band, and the curves follow it. Its first orbital might still reach the band."]}, "run_times": ["HSE06 relaxation and search for lower electronic states in our DFT code, 3 runs (215 atoms): 33 to 62 s each on one H100.", "HSE06 in our DFT code: both charges' relaxations, the points of both curves, and the searches for lower electronic states (215 atoms): 431 s on one H100.", "HSE06 relaxation of the perfect supercell, and band edges in the primitive cell, in our DFT code (216 atoms): 20 s on one H200.", "HSE06 electron–phonon couplings with the band edges in our DFT code (215 atoms): 306 s on one H100.", "DD-r²SCAN in our DFT code: both charges' relaxations, the points of both curves, and the searches for lower electronic states (215 atoms): 701 s on one H100.", "DD-r²SCAN relaxation of the perfect supercell, and band edges in the primitive cell, in our DFT code (216 atoms): 28 s on one H200.", "HISS in our DFT code: both charges' relaxations, the points of both curves, and the searches for lower electronic states (215 atoms): 491 s on one H100.", "HISS relaxation of the perfect supercell, and band edges in the primitive cell, in our DFT code (216 atoms): 24 s on one H200.", "r²SCAN in our DFT code: both charges' relaxations, the points of both curves, and the searches for lower electronic states (215 atoms): 3,517 s on 32 vCPUs (Intel Xeon).", "r²SCAN relaxation of the perfect supercell, and band edges in the primitive cell, in our DFT code (216 atoms): 45 s on 32 vCPUs (AMD EPYC)."]}